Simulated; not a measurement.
{"formula": "CaEuCu2As2", "space_group": "P-3m1", "property": "band gap", "method": {"name": "HSE06, without phonons or spin–orbit coupling", "program": "dft", "known_error": "In our tests HSE06 and r²SCAN disagreed on which magnets are half-metals, as on Co₂MnSi and Co₂FeSi, and we have no test of one spin's gap against measurement."}, "notes": ["The run keeps the crystal's symmetry, so it could miss a gap that needs orbitals or charges to order.", "HSE06 exaggerates a metal's splitting of the spins, and can make a half-metal of one that really has no such gap, or no moments.", "The remaining notes are on the crystal's structure and ground state.", "r²SCAN can make the volume of a compound of divalent Eu 5% too small.", "r²SCAN can choose the wrong magnetic order in a metal."], "caution": "The crystal's structure or ground state is in some doubt; see the notes after the results.", "structure": {"cell": {"a": 4.173, "c": 8.133}, "sites": [["Ca", "1a", 0, 0, 0], ["Eu", "1b", 0, 0, 0.5], ["Cu", "2d", "1/3", "2/3", 0.245], ["As", "2d", "1/3", "2/3", 0.7554]], "relaxed_in": "r²SCAN", "starting_structure": "a calculated one from the Open Quantum Materials Database"}, "values": {"band_gap_eV": 0.0, "gap_of_one_spin_eV": 0.53}, "ground_state": {"method": "r²SCAN", "program": "dft", "energy_above_hull_meV_per_atom": 2, "band_gap_eV": 0.0, "magnetic_order": "ferromagnetic", "kind_of_order_is_decided_in_this_method": false}, "notes_on_the_results": {"notes": ["The valence and conduction bands overlap, by at least 0.23 eV.", "It is a half-metal in HSE06: the minority spin has a gap of 0.53 eV, with the Fermi level about 0.1 eV above the gap's lower edge.", "In r²SCAN it isn't a half-metal.", "The remaining notes are on the crystal's structure and ground state.", "The magnetic order is undecided, since the lowest states are too close to rank with confidence.", "r²SCAN puts europium's filled 4f states too high, which often closes a gap, and then makes its magnetic order unreliable. In that functional the crystal's electrons nearly fill whole bands, so the real one may well be a semiconductor."]}, "run_times": {"this_property": ["HSE06 single point with band energies, 2 runs (6 atoms, 196 k-points, bands at 4 k-points, spin-polarised): 66 s to 1.7 min each on 16 vCPUs (Intel Xeon).", "PBEsol+U single point, 2 runs (6 atoms, 36 k-points, spin-polarised): 6 to 7 s each on 4 vCPUs (Intel Xeon).", "PBEsol+U search for the lowest filling of the orbitals (6 atoms, 36 k-points, spin-polarised, light settings): 11 s on 4 vCPUs (Intel Xeon).", "Together these used 47 vCPU-minutes."]}}